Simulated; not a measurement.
{"formula": "Sc6FeAs2", "space_group": "P-62m", "property": "optical response and colour of a metal", "method": {"name": "r²SCAN", "program": "dft", "known_error": "In our tests on 21 metals, its reflectance near 633 nm missed the measured one by 4 percentage points in the median, but by 19 to 28 in copper, TiN and AuAl₂, and in an earlier test by 38 in VN."}, "notes": ["The spectrum is that of independent particles, without local fields or spin–orbit coupling. The free electrons' damping isn't calculated, but taken as 0.1 eV. The transitions between bands are smeared by 0.1 eV, and their lifetimes, which would smooth peaks and dips, are left out.", "A reflectance is a flat surface's at normal incidence, and the colour is that of its mirror reflection in daylight. They and ε are means over polarisations. The film is free-standing and has that mean ε, and the sunlight is AM1.5G. The sphere is far smaller than the wavelength, and a value for a range is a mean over photon energy. The dip is the lowest clear local minimum from 390 to 750 nm, and its place is only rough.", "These are the figures of the magnetic order that is given, and can change much with that order. The plasma energy and colour can be far off if the moments are false.", "The lowest plasmon is taken as the first energy at which ε₁ rises through zero with an ε₂ under 2, or under 5 if that zero is sharp. The strongest peak of energy loss can lie far higher. Over 8 eV ε₁ often grazes zero, so the plasmon can be many eV wide, and another zero could have counted. Its energy hasn't been tested against measurement.", "The remaining notes are on the crystal's structure and ground state.", "r²SCAN puts the magnetic metals Cr, Fe and Co too low in energy beside many of their compounds, so one that has been made can seem unstable, most of all where that element is among its competing phases.", "r²SCAN can give a metal moments that are too large, or that the real one lacks, and can choose the wrong order."], "structure": {"cell": {"a": 7.317, "c": 3.876}, "sites": [["Sc", "3f", 0.4022, 0, 0], ["Sc", "3g", 0.7546, 0, 0.5], ["Fe", "1a", 0, 0, 0], ["As", "2d", "1/3", "2/3", 0.5]], "relaxed_in": "r²SCAN", "starting_structure": "a calculated one, made by putting other elements into a structure from the Materials Project or the Crystallography Open Database and relaxing it with the learned potential PET-OMat"}, "values": {"unscreened_plasma_energy_of_free_electrons_eV": 1.85, "least_unscreened_plasma_energy_over_polarisations_eV": 1.72, "polarisation_of_plasmon_and_onset": "along c", "lowest_plasmon_eV": 15.84, "interband_onset_eV": null, "reflectance_percent": {"450 nm": 35, "550 nm": 44, "633 nm": 46, "650 nm": 47}, "permittivity_at_633_nm": {"ε1": 1.7, "ε2": 14}, "dip_in_reflectance": {"wavelength_nm": 460, "reflectance_percent": 34}, "interband_ε2": {"0.5 eV": 42, "0.75 eV": 33, "1 eV": 29, "1.25 eV": 26, "1.5 eV": 21, "2 eV": 14, "3 eV": 11, "5 eV": 8.3}, "colour_CIELAB": {"L*": 72, "a*": 0, "b*": 9, "C*": 9}, "sunlight_absorbed_by_an_opaque_piece_percent": 51, "daylight_through_a_10_nm_film_percent": 35, "width_of_hyperbolic_range_eV": 0.0, "absorption_of_a_small_sphere_in_water_um2_per_um3": {"400 to 700 nm": 17, "700 to 1350 nm": 6.3}, "mean_interband_ε2_from_800_to_2500_nm": 29}, "ground_state": {"method": "r²SCAN", "program": "dft", "energy_above_hull_meV_per_atom": 23, "magnetic_order": "ferromagnetic"}, "notes_on_the_results": {"notes": ["The free electrons' plasma energy is 1.85 eV (1.7 across c and 2.1 along c). The plasmon is given for light polarised along c, where the crystal conducts best. That polarisation's ε₁ first rises through zero at 0.46 eV, but with an ε₂ of 39 that is too damped to count as a plasmon. The lowest zero that is sharp, or has little loss, is the plasmon at 15.84 eV.", "Up to 8 eV, the mean ε₂ of the transitions between bands has a local peak of 13 at 3.4 eV. For light polarised along c, the ε₂ of the transitions between bands is already over 1 at 0.3 eV, the lowest energy that is looked at, so no onset is given. A clear window, in which it stays under 1 just above the plasmon, is looked for only where the plasmon lies under 5 eV.", "At 633 nm, depending on the polarisation, it reflects 48% across c and 43% along c, a contrast of 4 points by the unrounded values.", "Between 0.5 and 5 eV, a small sphere of it in water absorbs with its most prominent peak at 2.60 eV, where its cross-section for each volume is 22 μm² per μm³ and ε is 0.79 + 9.1i for the polarisation that absorbs most. By 5 eV that cross-section has risen further, to 62. The sphere's plasmon needs ε₁ near −3.5 and a small ε₂.", "From 1.51 eV to 1.78 eV, ε₁ is negative for one polarisation and positive for another, and that is the widest of several such stretches. But to count as hyperbolic it has to be larger in size than ε₂ in both, and no such range is 0.05 eV wide. Within that stretch it comes nearest at 1.64 eV, where ε is −1.6 + 19i across c and 3.6 + 14i along c."]}, "run_times": {"this_property": ["r²SCAN single point with independent-particle optics (9 atoms, 768 k-points, 87 empty bands, k·p interpolation between the k-points, spin-polarised): 25 min on 16 vCPUs (AMD EPYC)."]}}